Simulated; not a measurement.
{"formula": "HfZrSi", "space_group": "Fmmm", "property": "optical response and colour of a metal", "method": {"name": "r²SCAN", "program": "dft", "known_error": "In our tests on 21 metals, its reflectance near 633 nm missed the measured one by 4 percentage points in the median, but by 19 to 28 in copper, TiN and AuAl₂, and in an earlier test by 38 in VN."}, "notes": ["The spectrum is that of independent particles, without local fields or spin–orbit coupling. The free electrons' damping isn't calculated, but taken as 0.1 eV. The transitions between bands are smeared by 0.1 eV, and their lifetimes, which would smooth peaks and dips, are left out.", "A reflectance is a flat surface's at normal incidence, and the colour is that of its mirror reflection in daylight. They and ε are means over polarisations. The film is free-standing and has that mean ε, and the sunlight is AM1.5G. The sphere is far smaller than the wavelength, and a value for a range is a mean over photon energy.", "The lowest plasmon is taken as the first energy at which ε₁ rises through zero with an ε₂ under 2, or under 5 if that zero is sharp. The strongest peak of energy loss can lie far higher. Over 8 eV ε₁ often grazes zero, so the plasmon can be many eV wide, and another zero could have counted. Its energy hasn't been tested against measurement."], "values": {"unscreened_plasma_energy_of_free_electrons_eV": 3.49, "least_unscreened_plasma_energy_over_polarisations_eV": 2.74, "polarisation_of_plasmon_and_onset": "along a", "lowest_plasmon_eV": 18.33, "interband_onset_eV": null, "reflectance_percent": {"450 nm": 48, "550 nm": 49, "633 nm": 51, "650 nm": 51}, "permittivity_at_633_nm": {"ε1": 4.0, "ε2": 19}, "interband_ε2": {"0.5 eV": 46, "0.75 eV": 32, "1 eV": 30, "1.25 eV": 26, "1.5 eV": 22, "2 eV": 18, "3 eV": 16, "5 eV": 8.2}, "colour_CIELAB": {"L*": 75, "a*": 2, "b*": 1, "C*": 2}, "sunlight_absorbed_by_an_opaque_piece_percent": 45, "daylight_through_a_10_nm_film_percent": 25, "width_of_hyperbolic_range_eV": 0.0, "absorption_of_a_small_sphere_in_water_um2_per_um3": {"400 to 700 nm": 14, "700 to 1350 nm": 4.9}, "mean_interband_ε2_from_800_to_2500_nm": 29}, "structure": {"cell": {"a": 5.232, "b": 9.279, "c": 9.369}, "sites": [["Hf", "8i", 0, 0, 0.1579], ["Zr", "8h", 0, 0.3437, 0], ["Si", "8f", 0.25, 0.25, 0.25]], "relaxed_in": "r²SCAN", "starting_structure": "a calculated one from the Alexandria database"}, "ground_state": {"method": "r²SCAN", "program": "dft", "energy_above_hull_meV_per_atom": 3, "magnetic_order": "none"}, "notes_on_the_results": {"notes": ["The free electrons' plasma energy is 3.49 eV (4.6 along a, 2.7 along b and 2.8 along c). The plasmon is given for light polarised along a, where the crystal conducts best. That polarisation's ε₁ first rises through zero at 2.29 eV, but with an ε₂ of 13 that is too damped to count as a plasmon. The lowest zero that is sharp, or has little loss, is the plasmon at 18.33 eV.", "Up to 8 eV, the mean ε₂ of the transitions between bands has a local peak of 11 at 6.5 eV. For light polarised along a, the ε₂ of the transitions between bands is already over 1 at 0.3 eV, the lowest energy that is looked at, so no onset is given. A clear window, in which it stays under 1 just above the plasmon, is looked for only where the plasmon lies under 5 eV.", "At 633 nm, by axis, ε is −2.3 + 14i along a, 4.8 + 22i along b and 9.5 + 20i along c. Depending on the polarisation, it reflects 52% along a, 52% along b and 49% along c, a contrast of 3 points.", "The absorption of a small sphere of it in water has no strong, clear peak between 0.5 and 5 eV, but rises to 50 μm² per μm³ by 5 eV. The sphere's plasmon needs ε₁ near −3.5 and a small ε₂.", "From 0.43 eV to 2.29 eV, ε₁ is negative for one polarisation and positive for another, and that is the widest of several such stretches. But to count as hyperbolic it has to be larger in size than ε₂ in both, and no such range is 0.05 eV wide. Within that stretch it comes nearest at 1.22 eV, where ε is −18 + 31i along a, 14 + 25i along b and 8.1 + 26i along c."]}, "run_times": {"this_property": ["r²SCAN single point with independent-particle optics (6 atoms, 500 k-points, 54 empty bands, k·p interpolation between the k-points): 14 min on 4 vCPUs (AMD EPYC)."]}}